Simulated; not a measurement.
{"formula": "YAsS3", "space_group": "Ama2", "property": "refractive index and optical absorption", "method": {"name": "r²SCAN+rVV10 by independent particles, moved to HSE06's gap, without excitons, local fields, phonons or spin–orbit coupling", "program": "dft", "known_error": "In our tests on 54 crystals with direct gaps over 1.2 eV, it missed the refractive index measured below the gap by 3% on average, while Abbe numbers were about a quarter too high, and absorption near the edge was often only half the measured."}, "notes": ["Local fields, which are strong in a molecule or a molecular ion, would lower the index most along its bonds, and can halve the birefringence.", "The onsets share the error of HSE06's gap. In our tests on 150 semiconductors to which it gave 1 to 4 eV, HSE06 missed the measured gap by 0.3 eV on average, and was up to about 1 eV too narrow in ionic ones.", "Coordinates of k are in the reciprocal axes of the conventional cell.", "The remaining notes are on the crystal's structure and ground state.", "The gap in r²SCAN+rVV10 is typically 20 to 30% too narrow, by our tests."], "values": {"refractive_index_at_long_wavelengths": 2.46, "electronic_permittivity": 6.07, "refractive_index_at_589_nm": 2.7, "refractive_index_at_589_nm_by_polarisation": {"along a": 2.57, "along b": 2.77, "along c": 2.75}, "birefringence_at_long_wavelengths": 0.074, "birefringence_at_589_nm": 0.196, "abbe_number": null, "onset_of_direct_absorption_at_1_per_μm_eV": 2.46, "onset_above_band_gap_eV": 0.12, "onset_of_direct_absorption_at_10_per_μm_eV": 2.88, "direct_absorption_at_589_nm_per_μm": 0, "efficiency_of_an_ideal_solar_cell_0.5_μm_thick_by_direct_absorption_percent": 13.2}, "structure": {"cell": {"a": 10.147, "b": 7.558, "c": 7.006}, "sites": [["Y", "4a", 0, 0, 0], ["As", "4b", 0.25, 0.1793, 0.3726], ["S", "4b", 0.25, 0.3858, 0.6089], ["S", "8c", 0.0794, 0.2913, 0.2028]], "relaxed_in": "r²SCAN+rVV10", "starting_structure": "a calculated one from the Alexandria database"}, "ground_state": {"method": "r²SCAN+rVV10", "program": "dft", "energy_above_hull_meV_per_atom": 82, "magnetic_order": "none"}, "notes_on_the_results": {"notes": ["Every transition is moved up by 0.50 eV, which makes the least direct gap 2.33 eV, as in HSE06. That is also its band gap.", "The transition across r²SCAN+rVV10's least direct gap, at the zone-boundary point k = (0, 1, 0), is allowed: its Kane energy 2|p|²/m is 1.36 eV, as a mean over polarisations (0.00 along a, 4.1 along b and 0.00 along c).", "Some polarisation reaches 1 per μm at 2.36 eV, and at 3.24 eV all of them do, a spread of 0.87 eV. By axis, it is first reached at 3.24 eV along a, 2.36 eV along b and 2.53 eV along c.", "Up to 9 eV, the mean ε₂, smoothed, has peaks of 8.2 at 4.7 eV and 6.8 at 6.9 eV.", "The mean index rises by 0.2957 from 656 to 486 nm, for an Abbe number of 5.7, which doesn't count, since the crystal absorbs at or near those wavelengths.", "Sunlight (AM1.5G) offers 8.4 mA/cm² above the band gap of 2.33 eV, of which a film 500 nm thick on a mirror, with no reflection at its front, absorbs 7.1. With only the radiative loss of a perfect absorber with that gap, a film's efficiency would be 13.2%."]}, "run_times": {"this_property": ["HSE06 single point with band energies (10 atoms, 63 k-points, bands at 5 k-points): 42 s on 16 vCPUs (AMD EPYC).", "r²SCAN+rVV10 single point with independent-particle optics, 2 runs (10 atoms, 64 k-points): 33 s (1 k-point for the optics, 29 empty bands) and 3.9 min (59 empty bands) on 4 vCPUs (AMD EPYC).", "Together these used 29 vCPU-minutes."]}}